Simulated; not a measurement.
{"formula": "Ta3V3Sn2", "space_group": "Pmm2", "property": "altermagnetism and spin splitting", "method": {"name": "r²SCAN", "program": "dft", "known_error": "Its classing of a given order agreed with a second analysis for all 137 antiferromagnets in our tests, so it is as sure as the calculated order and structure."}, "notes": ["The values leave out spin–orbit coupling.", "The remaining notes are on the crystal's structure and ground state.", "r²SCAN can give a metal moments that are too large, or that the real one lacks, and can choose the wrong order."], "values": {"is_altermagnet": false, "largest_spin_moment_within_a_sphere_μB": 1.06}, "structure": {"cell": {"a": 5.089, "b": 5.243, "c": 5.122}, "sites": [["Ta", "1a", 0, 0, 0], ["Ta", "2h", 0.5, 0.2495, 0.2359], ["V", "1a", 0, 0, 0.4924], ["V", "2f", 0.2616, 0.5, 0.7597], ["Sn", "1b", 0, 0.5, 0.2619], ["Sn", "1c", 0.5, 0, 0.7342]], "relaxed_in": "r²SCAN", "starting_structure": "a calculated one from the Open Quantum Materials Database"}, "ground_state": {"method": "r²SCAN", "program": "dft", "energy_above_hull_meV_per_atom": 84, "magnetic_order": "antiferromagnetic"}, "notes_on_the_results": {"notes": ["In the calculated order, spins are opposed in all of the V2–V2 pairs at 2.43 Å and in none at 2.66 Å. An element's sites are numbered as they come in the structure. The real crystal's pattern can be another.", "It isn't an altermagnet, since a translation takes one spin's atoms to the other's, which makes the two spins' bands the same at every k-point. None of the orders that were searched is one."]}}